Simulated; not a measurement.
{"material": "amorphous SiO₂/largely crystalline HfO₂ with an oxide layer of 75% Nb and 25% Sr", "family": "dipole layers between amorphous silica and largely crystalline hafnia", "design": {"dopant": "Sr", "codopant": "Nb", "share": 75}, "added_cations_1e14_per_cm2": {"Nb": 5.44, "Sr": 1.81}, "method": "Learned potentials made this structure. NEP89 quenched the two films, and PET-MAD relaxed them, and then, with every mass set to 25 u, melted the middle of the stack at 5000 K, held it at 3200 K for 4.5 ps, cooled it to 1400 K in 9 ps and then to 100 K, and relaxed it. r²SCAN at 500 eV (PAW, Γ point, dipole correction) then relaxed it for up to 12 steps, towards 0.12 eV/Å. Atoms tagged 0 stayed where the potentials put them, and those tagged 2 moved as one body. The undoped stacks' and crystalline oxides' values were calculated beforehand in the DFT code, with the same PAW files. A threshold shift is the vacuum step of a blank, which is the same stack with a layer of HfO₂, less this stack's.", "check_against_measurements": "This method missed its check: for six elements, differences between mean shifts were 0.32 V off, where 0.25 was allowed and predicting no change gives 0.44. That supports a large change's direction, and not its size. The other quantities are unchecked. No measured shift was compared for Nb. Measured with Sr alone, in other stacks: the most negative of five caps of unknown dose (Kirsch et al., Applied Physics Letters, 2008), whose shifts were 0.25 to 0.6 V in size (Sivasubramani et al., VLSI Symposium 2007).", "limits": "There is no silicon channel, gate metal or fixed charge, and the layer was put at the interface by hand. The potentials have no explicit long-range electrostatics. PET-MAD's energies favour large dipoles more than r²SCAN's do, so it probably exaggerates differences between layers. The slab's free faces can set its gap. The melt's height is fixed by an assumed volume for each oxide, which the added thickness mostly repeats.", "note": "This is one small glass. Its step scatters from glass to glass by 0.6 to 1.2 V, depending on the layer, so only the mean of many is a prediction. A state's shares are as the DFT code divides it among the atoms, and another division would give other shares.", "zero_of_the_shifts": "The blank only adds HfO₂ to HfO₂, which should shift nothing, yet its vacuum step lies 0.26 ± 0.05 V from that of the stack with no layer, for an unknown cause. So the zero of these shifts is unsure by about that much, and those from the blank were mostly more negative than the measured ones.", "threshold_shift_of_all_cells_V": {"mean": -0.516, "standard_error": 0.071, "cells": 128, "mean_from_the_stack_with_no_layer": -0.252}, "r2SCAN": {"vacuum_step_hafnia_less_silica_eV": -0.557, "slab_gap_eV": 3.403, "highest_filled_state_shares": {"O": 0.95, "Si": 0.01, "Hf": 0.02, "Nb": 0.01, "Sr": 0.0}, "lowest_empty_state_shares": {"O": 0.34, "Si": 0.0, "Hf": 0.05, "Nb": 0.6, "Sr": 0.0}, "threshold_shift_V": -0.211, "largest_force_left_eV_per_angstrom": 0.097, "dopants": {"Nb": {"effective_coordination_number": 4.45, "oxygen_bond_angstrom": 1.911, "share_of_its_oxygens_on_Si": 0.23, "share_of_its_oxygens_on_Hf": 0.54}, "Sr": {"effective_coordination_number": 5.99, "oxygen_bond_angstrom": 2.59, "share_of_its_oxygens_on_Si": 0.46, "share_of_its_oxygens_on_Hf": 0.62}}, "Si_O_Si_bridges": 42, "oxygens_on_one_Si": 12, "O_O_bonds": 0}, "structure_from_the_learned_potentials": {"cell_angstrom": [10.5, 10.5, 30.0], "elements": "O Si Si O O Si Si O O Si O O O O O O Si Si O O O O O Si O O O O O Si O O Si Si Si O O O O O Si O Si O O Si O Si O O O O O O Si Si Si O Si O Si O O O O O Si Si Si O O O O O Hf O O O O O Hf O Hf O Hf O O O O Hf O O O O O Hf O Hf Hf O Hf O O Hf Hf O O O O Hf O O Hf O O Hf Hf O Hf Hf O Hf Hf O O O Hf O O O O Hf O Hf O O Hf Hf O O O O O O O Nb O O Sr Nb O O Sr O O O O O Nb Nb O Nb O O O O O O Nb", "tags": "1000100101101101111100110000111110100111001011001001100111001011001001112222122121212212112222211222212112121122122112121111112121122112221111111111111111111111111111111", "positions_angstrom": [[4.664, 2.906, 11.753], [0.858, 0.258, 6.762], [0.683, 7.931, 6.415], [0.767, 7.976, 8.045], [7.954, 2.087, 10.939], [5.648, 7.048, 6.669], [1.409, 3.101, 6.828], [4.78, 5.906, 12.722], [6.904, 7.275, 5.617], [1.5, 0.984, 14.947], [8.363, 10.074, 11.825], [8.52, 2.298, 8.29], [5.218, 0.302, 11.507], [2.054, 2.196, 15.84], [2.857, 6.079, 8.134], [3.504, 7.899, 17.362], [1.246, 5.659, 14.702], [4.866, 1.68, 10.692], [9.56, 7.589, 11.306], [1.804, 8.803, 10.389], [10.346, 3.455, 6.569], [1.143, 9.414, 5.881], [9.846, 1.782, 12.509], [9.625, 9.23, 11.248], [4.306, 6.373, 6.013], [8.108, 4.556, 7.068], [7.948, 8.412, 7.702], [8.141, 2.042, 5.817], [6.673, 9.375, 9.742], [7.383, 2.455, 9.48], [7.373, 5.415, 13.642], [2.511, 4.126, 10.318], [4.853, 7.485, 13.078], [8.178, 8.204, 6.081], [5.62, 9.326, 10.967], [1.36, 10.481, 8.285], [1.685, 6.778, 5.887], [1.193, 1.727, 10.81], [4.334, 8.69, 10.208], [3.398, 8.164, 12.584], [8.206, 0.493, 6.37], [6.148, 6.028, 7.817], [8.345, 1.196, 12.242], [6.993, 0.261, 7.465], [0.464, 6.711, 18.941], [3.088, 8.056, 10.98], [1.627, 2.932, 8.415], [8.802, 3.104, 6.894], [9.942, 9.587, 9.718], [5.395, 8.51, 7.398], [6.852, 3.969, 9.32], [7.572, 1.392, 13.598], [2.938, 6.498, 10.683], [9.749, 0.4, 6.885], [2.838, 5.842, 6.54], [2.193, 2.569, 9.863], [9.602, 6.105, 10.474], [0.562, 5.861, 9.739], [6.639, 9.308, 8.134], [1.596, 1.596, 6.194], [0.738, 1.048, 12.213], [2.412, 4.269, 6.255], [5.966, 8.318, 12.217], [5.958, 1.693, 9.487], [9.667, 7.594, 5.891], [8.064, 9.692, 5.376], [2.168, 5.592, 9.605], [0.899, 9.18, 9.136], [7.376, 5.182, 8.386], [8.451, 6.028, 9.317], [6.805, 1.894, 16.219], [3.498, 1.64, 9.831], [4.623, 6.61, 22.813], [4.293, 8.359, 24.624], [3.144, 10.11, 24.198], [7.102, 4.86, 24.578], [2.871, 5.061, 19.365], [9.546, 8.362, 24.621], [7.144, 10.113, 22.618], [4.374, 3.699, 14.488], [0.48, 1.36, 23.091], [7.364, 6.922, 16.038], [5.737, 4.859, 23.099], [6.665, 4.995, 17.661], [3.147, 3.109, 24.195], [1.849, 4.865, 24.574], [0.893, 4.8, 21.049], [7.15, 6.604, 22.616], [2.307, 10.084, 15.284], [7.258, 10.104, 20.461], [4.62, 3.11, 22.805], [4.619, 10.112, 22.813], [9.872, 6.613, 22.808], [1.848, 1.36, 24.564], [9.545, 4.865, 24.624], [1.889, 10.102, 20.384], [9.404, 4.955, 11.595], [8.4, 6.61, 24.201], [5.735, 1.362, 23.103], [9.543, 1.356, 24.619], [8.399, 3.111, 24.206], [4.139, 3.296, 20.429], [1.895, 3.114, 22.612], [2.105, 3.213, 20.519], [2.472, 3.621, 17.096], [7.15, 3.11, 22.62], [0.336, 10.173, 19.058], [9.871, 3.114, 22.816], [8.516, 1.167, 20.353], [10.028, 1.717, 19.026], [9.865, 10.11, 22.803], [7.104, 8.359, 24.57], [7.025, 6.818, 20.432], [1.895, 10.107, 22.611], [1.899, 6.609, 22.611], [7.438, 2.962, 20.497], [9.787, 8.322, 19.284], [4.289, 1.364, 24.624], [4.513, 8.684, 18.976], [3.147, 6.609, 24.199], [0.742, 1.529, 20.868], [3.172, 8.371, 15.562], [1.796, 6.524, 20.335], [8.062, 9.911, 15.554], [6.38, 4.856, 20.764], [4.858, 7.694, 14.689], [0.486, 4.864, 23.097], [10.449, 0.608, 14.986], [1.852, 8.362, 24.568], [9.656, 8.112, 17.011], [0.625, 8.377, 20.956], [8.398, 10.109, 24.2], [7.101, 1.364, 24.579], [4.924, 4.451, 18.972], [8.404, 8.427, 20.841], [4.292, 4.856, 24.618], [0.484, 8.363, 23.093], [5.733, 8.361, 23.099], [5.816, 8.428, 20.837], [6.003, 1.33, 21.051], [1.223, 2.964, 18.6], [8.158, 9.599, 18.574], [5.324, 6.583, 19.038], [3.179, 1.216, 20.816], [8.992, 3.373, 14.817], [5.75, 6.387, 16.955], [10.186, 5.961, 14.251], [1.861, 1.313, 13.338], [9.324, 5.152, 17.56], [4.56, 1.436, 19.501], [3.914, 2.592, 18.058], [0.347, 9.905, 12.184], [10.217, 8.759, 14.644], [2.08, 4.889, 13.519], [1.766, 7.2, 14.886], [9.031, 3.504, 19.47], [4.186, 5.099, 17.006], [5.974, 8.356, 17.446], [8.914, 4.698, 13.494], [8.324, 1.554, 15.527], [9.354, 1.752, 17.192], [7.866, 8.679, 16.905], [8.243, 6.844, 18.911], [3.298, 10.37, 18.833], [5.723, 10.381, 19.103], [1.218, 4.931, 16.136], [3.024, 8.223, 20.261], [6.16, 2.756, 19.023], [3.873, 4.244, 12.966]]}, "structure_after_r2SCAN": {"cell_angstrom": [10.5, 10.5, 30.0], "elements": "O Si Si O O Si Si O O Si O O O O O O Si Si O O O O O Si O O O O O Si O O Si Si Si O O O O O Si O Si O O Si O Si O O O O O O Si Si Si O Si O Si O O O O O Si Si Si O O O O O Hf O O O O O Hf O Hf O Hf O O O O Hf O O O O O Hf O Hf Hf O Hf O O Hf Hf O O O O Hf O O Hf O O Hf Hf O Hf Hf O Hf Hf O O O Hf O O O O Hf O Hf O O Hf Hf O O O O O O O Nb O O Sr Nb O O Sr O O O O O Nb Nb O Nb O O O O O O Nb", "tags": "1000100101101101111100110000111110100111001011001001100111001011001001112222122121212212112222211222212112121122122112121111112121122112221111111111111111111111111111111", "positions_angstrom": [[4.73, 2.911, 11.687], [0.858, 0.258, 6.762], [0.683, 7.931, 6.415], [0.767, 7.976, 8.045], [7.954, 2.085, 10.915], [5.648, 7.048, 6.669], [1.409, 3.101, 6.828], [4.896, 5.897, 12.548], [6.904, 7.275, 5.617], [1.659, 1.113, 14.854], [8.393, 10.096, 11.816], [8.52, 2.298, 8.29], [5.206, 0.291, 11.474], [2.244, 2.338, 15.7], [2.857, 6.079, 8.134], [3.616, 8.036, 17.195], [1.347, 5.745, 14.625], [4.873, 1.67, 10.657], [9.588, 7.6, 11.27], [1.843, 8.822, 10.376], [10.346, 3.455, 6.569], [1.143, 9.414, 5.881], [9.859, 1.797, 12.491], [9.647, 9.244, 11.245], [4.306, 6.373, 6.013], [8.108, 4.556, 7.068], [7.948, 8.412, 7.702], [8.141, 2.042, 5.817], [6.701, 9.388, 9.734], [7.379, 2.454, 9.468], [7.452, 5.711, 13.552], [2.523, 4.128, 10.307], [4.982, 7.436, 13.015], [8.178, 8.204, 6.081], [5.646, 9.324, 10.95], [1.36, 10.481, 8.285], [1.685, 6.778, 5.887], [1.16, 1.736, 10.752], [4.379, 8.647, 10.193], [3.508, 8.157, 12.576], [8.206, 0.493, 6.37], [6.148, 6.028, 7.817], [8.359, 1.22, 12.225], [6.993, 0.261, 7.465], [0.6, 6.785, 18.783], [3.118, 8.057, 10.979], [1.627, 2.932, 8.415], [8.802, 3.104, 6.894], [9.95, 9.6, 9.712], [5.395, 8.51, 7.398], [6.852, 3.969, 9.32], [7.554, 1.443, 13.55], [2.908, 6.506, 10.694], [9.749, 0.4, 6.885], [2.838, 5.842, 6.54], [2.198, 2.572, 9.856], [9.606, 6.118, 10.444], [0.559, 5.857, 9.705], [6.639, 9.308, 8.134], [1.596, 1.596, 6.194], [0.756, 1.085, 12.182], [2.412, 4.269, 6.255], [6.061, 8.335, 12.184], [5.96, 1.682, 9.447], [9.667, 7.594, 5.891], [8.064, 9.692, 5.376], [2.166, 5.596, 9.604], [0.899, 9.18, 9.136], [7.376, 5.182, 8.386], [8.444, 6.045, 9.297], [6.857, 1.838, 16.198], [3.494, 1.63, 9.813], [4.821, 6.706, 22.636], [4.491, 8.455, 24.447], [3.342, 10.206, 24.021], [7.3, 4.956, 24.4], [2.994, 5.112, 19.076], [9.744, 8.459, 24.444], [7.342, 10.209, 22.441], [4.595, 3.758, 14.379], [0.679, 1.456, 22.914], [7.562, 7.013, 15.919], [5.935, 4.955, 22.922], [6.802, 5.087, 17.468], [3.345, 3.205, 24.018], [2.047, 4.961, 24.397], [1.101, 4.899, 20.87], [7.348, 6.7, 22.439], [2.446, 10.185, 15.135], [7.428, 10.203, 20.289], [4.818, 3.206, 22.628], [4.817, 10.208, 22.636], [10.07, 6.709, 22.631], [2.046, 1.456, 24.387], [9.743, 4.961, 24.447], [2.066, 10.198, 20.213], [9.406, 4.958, 11.546], [8.598, 6.706, 24.024], [5.933, 1.458, 22.926], [9.741, 1.452, 24.442], [8.597, 3.207, 24.029], [4.309, 3.419, 20.264], [2.093, 3.21, 22.434], [2.279, 3.295, 20.355], [2.63, 3.774, 17.0], [7.349, 3.206, 22.443], [0.501, 10.273, 18.893], [10.069, 3.21, 22.639], [8.681, 1.269, 20.196], [10.192, 1.805, 18.88], [10.063, 10.206, 22.626], [7.302, 8.456, 24.393], [7.19, 6.924, 20.25], [2.093, 10.203, 22.434], [2.097, 6.705, 22.434], [7.61, 3.068, 20.329], [9.961, 8.425, 19.126], [4.488, 1.46, 24.447], [4.678, 8.802, 18.8], [3.345, 6.705, 24.022], [0.924, 1.611, 20.704], [3.32, 8.463, 15.399], [1.967, 6.603, 20.128], [8.241, 9.988, 15.43], [6.557, 4.959, 20.564], [5.002, 7.584, 14.633], [0.684, 4.96, 22.92], [10.605, 0.759, 14.914], [2.05, 8.458, 24.391], [9.837, 8.226, 16.881], [0.817, 8.464, 20.769], [8.596, 10.205, 24.023], [7.299, 1.46, 24.402], [5.106, 4.544, 18.787], [8.582, 8.511, 20.68], [4.49, 4.952, 24.442], [0.683, 8.46, 22.916], [5.931, 8.457, 22.922], [5.991, 8.535, 20.638], [6.172, 1.43, 20.868], [1.38, 3.015, 18.451], [8.314, 9.704, 18.432], [5.474, 6.687, 18.843], [3.365, 1.32, 20.659], [8.901, 3.518, 14.761], [5.89, 6.495, 16.766], [10.302, 6.04, 14.142], [1.944, 1.42, 13.218], [9.437, 5.221, 17.404], [4.736, 1.539, 19.331], [4.093, 2.704, 17.891], [0.382, 9.935, 12.158], [10.424, 8.904, 14.611], [2.218, 4.944, 13.492], [1.895, 7.274, 14.807], [9.208, 3.61, 19.324], [4.331, 5.228, 16.801], [6.104, 8.465, 17.243], [8.924, 4.847, 13.451], [8.371, 1.628, 15.458], [9.442, 1.872, 17.068], [8.031, 8.754, 16.78], [8.366, 6.982, 18.702], [3.459, 10.48, 18.672], [5.893, 10.496, 18.917], [1.297, 5.014, 16.053], [3.205, 8.304, 20.078], [6.338, 2.854, 18.848], [3.971, 4.262, 12.893]]}, "run_times": ["melt and quench of 2 cells with the learned potential PET-MAD, 64 runs (169 atoms): 2,205 to 4,944 s each on 4 vCPUs (AMD EPYC, Intel Xeon).", "r²SCAN relaxation, 128 runs (169 atoms): 111 to 1,099 s each on 16 vCPUs (AMD EPYC, Intel Xeon).", "HSE06 single point, 4 runs (169 atoms): 455 to 618 s each on 16 vCPUs (AMD EPYC)."]}